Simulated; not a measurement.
{"material": "Pt₃Sn(111) on B-ended MoB₂(0001) (rhombohedral MoB₂ structure)", "family": "metal films on borides", "design": {"metal": "Pt3Sn(111)", "substrate": "MoB2(0001):B"}, "interface": "Pt₃Sn(111) on B-ended MoB₂(0001) (rhombohedral MoB₂ structure)", "metal_structure": "L1₂", "model": "A clean film on a clean face, at 0 K. It is strained to a common cell with at least six of its atoms to a layer, and never to a smaller one or a multiple of that, even where the two lattices match, so it usually meets the face at many different sites. The work of adhesion is the work to part them, or twice the metal's surface energy if that is less. The contact angle follows from it by the Young–Dupré equation.", "method": "r²SCAN+rVV10 with PAW at 450 eV, in the DFT code. The learned potential PET-MAD searched for the face's reconstruction and the film's placing, and DFT relaxed the lowest that it found, with the ceramic's lower half held and the film's outer layers rigid. There is no dipole correction. The metal's surface energy is for the film's own strain, by r²SCAN+rVV10, with its own PAW datasets and a smooth cutoff centred on 570 eV. The crystal was strained in the plane as the film is, and its planes' spacing was relaxed. A slab of eight such planes, with one cell in the plane and so no room to reconstruct, was relaxed, and counted from that crystal. With no strain that method gives 1.71 J/m², against 1.71 at 450 eV in the DFT code. Each material's crystal, the ceramic's surface energy and an insulator's band edges were calculated once beforehand, and aren't among this design's timed runs. The crystals and edges are from the DFT code, and a surface energy whose method isn't given above is from the DFT code.", "check_against_measurements": {"summary": "The work of adhesion was compared with published wetting, mostly read at second hand (Samsonov 1973, Passerone 2006 and 2007, and others). Nearly all is of liquid drops, whose works were divided by 0.78, the median ratio of the liquids' measured tensions to the calculated surface energies. On 18 pairs, changes were 1.21 J/m² off, against 1.36 for predicting none. All 18 were calculated to wet fully, though 13 were measured at over 90°, perhaps on oxidised faces. Each value is then twice the metal's surface energy, whatever the substrate. With one disputed pair, Cu on TiB₂, the method is no better than predicting no change. The height is unchecked. Those pairs are all on TiB₂, ZrB₂ and HfB₂, so the other borides are unchecked, as are films of Sb, Bi and compounds.", "properties": {"work of adhesion": {"bar": "missed, with an error in a change of 1.21 J/m² where at most 0.45 was allowed, and 55% of signs right where 80% were needed", "least_change_taken_as_resolved": "1.3 J/m²"}}}, "warnings": ["This face's ending names its highest atoms, or an ionic crystal's highest cation, which needn't make up its whole outer plane.", "The film is perfectly ordered, and none of its elements is let gather at a face. Its contact angle is only formal."], "caution": "Some of these results are doubtful; see the notes after them.", "work_of_adhesion_J_per_m2": 2.58, "work_to_part_J_per_m2": 2.58, "work_to_part_before_sides_relax_J_per_m2": 3.17, "work_to_part_by_PET_MAD_J_per_m2": 1.78, "given_back_as_sides_relax_J_per_m2": {"film": 0.51, "ceramic": 0.07}, "contact_angle_degrees": 29, "metal_surface_energy_J_per_m2": 1.37, "ceramic_surface_energy_mean_of_both_faces_J_per_m2": 3.67, "first_layer_above_highest_ceramic_atom_angstrom": 2.16, "first_layer_to_nearest_ceramic_atom": {"Pt–B": {"least_angstrom": 2.18, "mean_angstrom": 2.28, "film_atoms": 12, "film_atoms_near_the_least": 11, "near_means_within_angstrom": 0.35}, "Pt–Mo": {"least_angstrom": 3.61, "mean_angstrom": 3.93, "film_atoms": 12, "film_atoms_near_the_least": 4, "near_means_within_angstrom": 0.35}, "Sn–B": {"least_angstrom": 2.53, "mean_angstrom": 2.7, "film_atoms": 4, "film_atoms_near_the_least": 4, "near_means_within_angstrom": 0.35}, "Sn–Mo": {"least_angstrom": 4.17, "mean_angstrom": 4.23, "film_atoms": 4, "film_atoms_near_the_least": 4, "near_means_within_angstrom": 0.35}}, "in_the_top_angstrom_of_a_cell_of_the_bare_face": "2 B", "area_angstrom2": 102.0, "film_principal_strains": [-0.0432, -0.0432], "angle_as_laid_between_film_shortest_in_plane_bond_and_face_shortest_repeat_degrees": 13.9, "k_mesh": [3, 3, 1], "crystals": ["MoB₂ is indexed in R-3m, with a = 3.010 Å, c = 20.848 Å, as DFT relaxed it. It started from the Materials Project's entry mp-2331, which PET-MAD relaxed first.", "Pt₃Sn is indexed in Pm-3m, with a = 4.010 Å, as DFT relaxed it. It started from the Crystallography Open Database's entry 1523555, which PET-MAD relaxed first."], "structure_relaxed_by_PET_MAD": {"cell_angstrom": [[-10.534, 2.606, 0.0], [-7.524, -7.819, 0.0], [0.0, 0.0, 32.867]], "elements": ["B", "B", "B", "B", "B", "B", "B", "B", "B", "B", "B", "B", "B", "B", "B", "B", "B", "B", "B", "B", "B", "B", "B", "B", "B", "B", "Mo", "Mo", "Mo", "Mo", "Mo", "Mo", "Mo", "Mo", "Mo", "Mo", "Mo", "Mo", "Mo", "B", "B", "B", "B", "B", "B", "B", "B", "B", "B", "B", "B", "B", "B", "B", "B", "B", "B", "B", "B", "B", "B", "B", "B", "B", "B", "Mo", "Mo", "Mo", "Mo", "Mo", "Mo", "Mo", "Mo", "Mo", "Mo", "Mo", "Mo", "Mo", "B", "B", "B", "B", "B", "B", "B", "B", "B", "B", "B", "B", "B", "B", "B", "B", "B", "B", "B", "B", "B", "B", "B", "B", "B", "B", "Mo", "Mo", "Mo", "Mo", "Mo", "Mo", "Mo", "Mo", "Mo", "Mo", "Mo", "Mo", "Mo", "B", "B", "B", "B", "B", "B", "B", "B", "B", "B", "B", "B", "B", "B", "B", "B", "B", "B", "B", "B", "B", "B", "B", "B", "B", "B", "Mo", "Mo", "Mo", "Mo", "Mo", "Mo", "Mo", "Mo", "Mo", "Mo", "Mo", "Mo", "Mo", "Pt", "Pt", "Pt", "Pt", "Pt", "Pt", "Pt", "Pt", "Pt", "Pt", "Pt", "Pt", "Sn", "Sn", "Sn", "Sn", "Pt", "Pt", "Pt", "Pt", "Pt", "Pt", "Pt", "Pt", "Pt", "Pt", "Pt", "Pt", "Sn", "Sn", "Sn", "Sn", "Pt", "Pt", "Pt", "Pt", "Pt", "Pt", "Pt", "Pt", "Pt", "Pt", "Pt", "Pt", "Sn", "Sn", "Sn", "Sn", "Pt", "Pt", "Pt", "Pt", "Pt", "Pt", "Pt", "Pt", "Pt", "Pt", "Pt", "Pt", "Sn", "Sn", "Sn", "Sn"], "positions_angstrom": [[-13.536, -6.08, 17.762], [-12.036, -3.478, 17.767], [-10.55, -0.86, 17.85], [-10.559, -6.06, 17.639], [-9.01, -3.478, 17.855], [-7.536, -0.875, 17.842], [-7.541, -6.077, 17.806], [-6.016, -3.469, 17.849], [-4.514, -0.872, 17.806], [-15.046, -3.477, 17.777], [-13.529, -0.886, 17.665], [-1.496, -0.848, 17.714], [-9.003, 1.741, 17.688], [-15.035, -5.23, 17.759], [-13.558, -2.604, 17.761], [-12.05, -0.002, 17.695], [-12.026, -5.192, 17.758], [-10.52, -2.588, 17.756], [-9.024, 0.018, 17.78], [-9.063, -5.203, 17.756], [-7.512, -2.608, 17.714], [-6.007, -0.022, 17.8], [-6.047, -5.209, 17.803], [-4.512, -2.649, 17.744], [-3.021, 0.058, 17.62], [-10.507, 2.593, 17.744], [-7.512, 0.858, 16.207], [-13.545, -4.342, 16.196], [-12.01, -1.752, 16.197], [-4.555, 0.851, 16.198], [-10.531, -4.318, 16.194], [-9.028, -1.725, 16.207], [-9.022, -6.945, 16.178], [-7.538, -4.346, 16.203], [-6.014, -1.744, 16.206], [-16.568, -4.311, 16.22], [-4.538, -4.359, 16.202], [-3.02, -1.745, 16.169], [-10.537, 0.864, 16.209], [-15.055, -5.211, 14.614], [-13.544, -2.608, 14.611], [-12.031, -0.006, 14.6], [-12.043, -5.213, 14.606], [-10.532, -2.598, 14.607], [-9.031, -0.003, 14.616], [-9.028, -5.202, 14.604], [-7.527, -2.607, 14.613], [-6.022, -0.012, 14.609], [-6.031, -5.213, 14.616], [-4.527, -2.613, 14.608], [-3.019, -0.003, 14.591], [-10.534, 2.605, 14.611], [-7.53, 0.869, 13.979], [-13.548, -4.343, 13.976], [-12.038, -1.736, 13.972], [-4.523, 0.866, 13.969], [-10.537, -4.34, 13.971], [-9.031, -1.734, 13.979], [-9.033, -6.95, 13.963], [-7.528, -4.34, 13.975], [-6.024, -1.739, 13.976], [-16.559, -4.343, 13.982], [-4.521, -4.346, 13.975], [-3.013, -1.74, 13.959], [-10.534, 0.869, 13.976], [-15.049, -5.212, 12.398], [-13.543, -2.606, 12.395], [-12.036, 0.0, 12.391], [-12.039, -5.212, 12.394], [-10.532, -2.604, 12.392], [-9.028, 0.001, 12.396], [-9.028, -5.21, 12.391], [-7.524, -2.605, 12.394], [-6.02, -0.0, 12.394], [-6.02, -5.213, 12.396], [-4.516, -2.608, 12.392], [-3.01, 0.001, 12.388], [0.002, 0.0, 12.394], [-7.524, 0.869, 10.839], [-13.543, -4.344, 10.839], [-12.038, -1.738, 10.839], [-4.514, 0.869, 10.839], [-10.534, -4.344, 10.839], [-9.029, -1.738, 10.839], [-9.029, -6.95, 10.839], [-7.524, -4.344, 10.839], [-6.019, -1.738, 10.839], [-16.553, -4.344, 10.839], [-4.514, -4.344, 10.839], [-3.01, -1.738, 10.839], [-10.534, 0.869, 10.839], [-13.543, -6.082, 10.789], [-12.038, -3.475, 10.789], [-10.534, -0.869, 10.789], [-10.534, -6.082, 10.789], [-9.029, -3.475, 10.789], [-7.524, -0.869, 10.789], [-7.524, -6.082, 10.789], [-6.019, -3.475, 10.789], [-4.514, -0.869, 10.789], [-15.048, -3.475, 10.789], [-13.543, -0.869, 10.789], [-1.505, -0.869, 10.789], [-9.029, 1.738, 10.789], [-15.048, -5.213, 9.233], [-13.543, -2.607, 9.233], [-12.038, -0.0, 9.233], [-12.038, -5.213, 9.233], [-10.533, -2.607, 9.233], [-9.028, -0.0, 9.233], [-9.028, -5.213, 9.233], [-7.524, -2.607, 9.233], [-6.019, -0.0, 9.233], [-6.019, -5.213, 9.233], [-4.514, -2.607, 9.233], [-3.009, -0.0, 9.233], [-10.533, 2.606, 9.233], [-13.543, -6.082, 7.6], [-12.038, -3.475, 7.6], [-10.534, -0.869, 7.6], [-10.534, -6.082, 7.6], [-9.029, -3.475, 7.6], [-7.524, -0.869, 7.6], [-7.524, -6.082, 7.6], [-6.019, -3.475, 7.6], [-4.514, -0.869, 7.6], [-15.048, -3.475, 7.6], [-13.543, -0.869, 7.6], [-1.505, -0.869, 7.6], [-9.029, 1.737, 7.6], [-15.048, -5.213, 6.978], [-13.543, -2.606, 6.978], [-12.038, -0.0, 6.978], [-12.038, -5.213, 6.978], [-10.534, -2.606, 6.978], [-9.029, -0.0, 6.978], [-9.029, -5.213, 6.978], [-7.524, -2.606, 6.978], [-6.019, -0.0, 6.978], [-6.019, -5.213, 6.978], [-4.514, -2.606, 6.978], [-3.01, -0.0, 6.978], [-0.0, -0.0, 6.978], [-13.543, -6.082, 5.5], [-12.038, -3.475, 5.5], [-10.534, -0.869, 5.5], [-10.534, -6.082, 5.5], [-9.029, -3.475, 5.5], [-7.524, -0.869, 5.5], [-7.524, -6.082, 5.5], [-6.019, -3.475, 5.5], [-4.514, -0.869, 5.5], [-15.048, -3.475, 5.5], [-13.543, -0.869, 5.5], [-1.505, -0.869, 5.5], [-9.029, 1.737, 5.5], [-5.505, -0.457, 19.985], [-9.164, -4.535, 19.925], [-10.942, 0.691, 20.467], [-14.406, -3.142, 19.86], [-4.812, -3.058, 19.94], [-8.286, -7.149, 19.689], [-10.312, -1.958, 19.861], [-13.994, -5.797, 19.879], [-2.84, -1.154, 19.389], [-6.494, -5.211, 20.049], [-8.324, -0.137, 19.893], [-11.934, -4.124, 19.884], [-7.415, -2.578, 20.294], [-11.033, -6.557, 20.356], [-12.77, -1.19, 20.405], [-16.444, -5.256, 20.42], [-8.49, -1.508, 22.58], [-12.255, -5.396, 22.571], [-3.257, -2.807, 22.667], [-6.999, -6.716, 22.655], [-7.784, -4.124, 22.587], [-4.034, -0.214, 22.617], [-13.082, -2.832, 22.554], [-9.265, 1.064, 22.688], [-5.873, -2.189, 22.576], [-9.619, -6.091, 22.553], [-11.132, -0.948, 22.716], [-14.889, -4.808, 22.595], [-10.396, -3.48, 22.467], [-6.63, 0.436, 22.492], [-5.138, -4.778, 22.535], [-1.404, -0.846, 22.655], [-6.27, -3.692, 25.052], [-10.032, -7.601, 25.052], [-11.536, -2.388, 25.052], [-15.298, -6.298, 25.052], [-7.022, -1.085, 25.052], [-10.784, -4.995, 25.052], [-12.289, 0.218, 25.052], [-16.051, -3.692, 25.052], [-8.903, -3.04, 25.052], [-12.665, -6.95, 25.052], [-14.17, -1.737, 25.052], [-17.932, -5.646, 25.052], [-4.389, -1.737, 25.052], [-8.151, -5.646, 25.052], [-9.656, -0.434, 25.052], [-13.418, -4.343, 25.052], [-5.517, -0.651, 27.367], [-9.279, -4.56, 27.367], [-10.784, 0.652, 27.367], [-14.546, -3.257, 27.367], [-4.765, -3.257, 27.367], [-8.527, -7.167, 27.367], [-10.032, -1.954, 27.367], [-13.794, -5.864, 27.367], [-2.884, -1.302, 27.367], [-6.646, -5.212, 27.367], [-8.151, 0.001, 27.367], [-11.913, -3.909, 27.367], [-7.398, -2.606, 27.367], [-11.16, -6.515, 27.367], [-12.665, -1.302, 27.367], [-16.427, -5.212, 27.367]]}, "structure_relaxed_by_DFT": {"cell_angstrom": [[-10.534, 2.606, 0.0], [-7.524, -7.819, 0.0], [0.0, 0.0, 32.867]], "elements": ["B", "B", "B", "B", "B", "B", "B", "B", "B", "B", "B", "B", "B", "B", "B", "B", "B", "B", "B", "B", "B", "B", "B", "B", "B", "B", "Mo", "Mo", "Mo", "Mo", "Mo", "Mo", "Mo", "Mo", "Mo", "Mo", "Mo", "Mo", "Mo", "B", "B", "B", "B", "B", "B", "B", "B", "B", "B", "B", "B", "B", "B", "B", "B", "B", "B", "B", "B", "B", "B", "B", "B", "B", "B", "Mo", "Mo", "Mo", "Mo", "Mo", "Mo", "Mo", "Mo", "Mo", "Mo", "Mo", "Mo", "Mo", "B", "B", "B", "B", "B", "B", "B", "B", "B", "B", "B", "B", "B", "B", "B", "B", "B", "B", "B", "B", "B", "B", "B", "B", "B", "B", "Mo", "Mo", "Mo", "Mo", "Mo", "Mo", "Mo", "Mo", "Mo", "Mo", "Mo", "Mo", "Mo", "B", "B", "B", "B", "B", "B", "B", "B", "B", "B", "B", "B", "B", "B", "B", "B", "B", "B", "B", "B", "B", "B", "B", "B", "B", "B", "Mo", "Mo", "Mo", "Mo", "Mo", "Mo", "Mo", "Mo", "Mo", "Mo", "Mo", "Mo", "Mo", "Pt", "Pt", "Pt", "Pt", "Pt", "Pt", "Pt", "Pt", "Pt", "Pt", "Pt", "Pt", "Sn", "Sn", "Sn", "Sn", "Pt", "Pt", "Pt", "Pt", "Pt", "Pt", "Pt", "Pt", "Pt", "Pt", "Pt", "Pt", "Sn", "Sn", "Sn", "Sn", "Pt", "Pt", "Pt", "Pt", "Pt", "Pt", "Pt", "Pt", "Pt", "Pt", "Pt", "Pt", "Sn", "Sn", "Sn", "Sn", "Pt", "Pt", "Pt", "Pt", "Pt", "Pt", "Pt", "Pt", "Pt", "Pt", "Pt", "Pt", "Sn", "Sn", "Sn", "Sn"], "positions_angstrom": [[-13.547, -6.08, 17.784], [-12.023, -3.483, 17.755], [-10.533, -0.867, 17.794], [-10.561, -6.088, 17.615], [-9.013, -3.491, 17.84], [-7.536, -0.863, 17.821], [-7.55, -6.085, 17.771], [-6.017, -3.471, 17.834], [-4.52, -0.892, 17.79], [-15.052, -3.471, 17.786], [-13.529, -0.887, 17.659], [-1.519, -0.891, 17.809], [-9.021, 1.75, 17.64], [-15.051, -5.224, 17.75], [-13.557, -2.617, 17.767], [-12.049, -0.029, 17.672], [-12.026, -5.205, 17.774], [-10.516, -2.6, 17.783], [-9.02, 0.028, 17.784], [-9.068, -5.218, 17.788], [-7.51, -2.607, 17.67], [-6.007, -0.018, 17.812], [-6.05, -5.208, 17.799], [-4.508, -2.644, 17.758], [-3.021, 0.001, 17.704], [-10.542, 2.595, 17.753], [-7.506, 0.872, 16.191], [-13.55, -4.35, 16.178], [-12.01, -1.76, 16.183], [-4.55, 0.846, 16.196], [-10.531, -4.332, 16.187], [-9.012, -1.738, 16.199], [-9.034, -6.966, 16.183], [-7.539, -4.343, 16.191], [-6.022, -1.748, 16.192], [-16.564, -4.314, 16.2], [-4.53, -4.363, 16.189], [-3.013, -1.754, 16.17], [-10.551, 0.861, 16.2], [-15.054, -5.212, 14.605], [-13.545, -2.612, 14.602], [-12.037, -0.01, 14.596], [-12.042, -5.216, 14.603], [-10.528, -2.606, 14.604], [-9.029, -0.003, 14.611], [-9.029, -5.214, 14.605], [-7.524, -2.612, 14.6], [-6.023, -0.01, 14.604], [-6.028, -5.214, 14.606], [-4.524, -2.615, 14.602], [-3.019, -0.01, 14.599], [-10.537, 2.603, 14.609], [-7.529, 0.867, 13.99], [-13.546, -4.347, 13.989], [-12.037, -1.742, 13.985], [-4.518, 0.864, 13.988], [-10.534, -4.348, 13.986], [-9.026, -1.735, 13.993], [-9.033, -6.954, 13.986], [-7.529, -4.346, 13.989], [-6.02, -1.743, 13.988], [-16.56, -4.346, 13.994], [-4.517, -4.349, 13.988], [-3.013, -1.746, 13.981], [-10.533, 0.865, 13.994], [-15.052, -5.214, 12.387], [-13.543, -2.608, 12.385], [-12.038, -0.003, 12.384], [-12.04, -5.216, 12.388], [-10.533, -2.607, 12.386], [-9.03, -0.001, 12.387], [-9.029, -5.214, 12.385], [-7.525, -2.607, 12.388], [-6.02, -0.002, 12.388], [-6.023, -5.215, 12.386], [-4.518, -2.608, 12.383], [-3.011, -0.0, 12.386], [-0.0, -0.002, 12.388], [-7.524, 0.869, 10.839], [-13.543, -4.344, 10.839], [-12.038, -1.738, 10.839], [-4.514, 0.869, 10.839], [-10.534, -4.344, 10.839], [-9.029, -1.738, 10.839], [-9.029, -6.95, 10.839], [-7.524, -4.344, 10.839], [-6.019, -1.738, 10.839], [-16.553, -4.344, 10.839], [-4.514, -4.344, 10.839], [-3.01, -1.738, 10.839], [-10.534, 0.869, 10.839], [-13.543, -6.082, 10.789], [-12.038, -3.475, 10.789], [-10.534, -0.869, 10.789], [-10.534, -6.082, 10.789], [-9.029, -3.475, 10.789], [-7.524, -0.869, 10.789], [-7.524, -6.082, 10.789], [-6.019, -3.475, 10.789], [-4.514, -0.869, 10.789], [-15.048, -3.475, 10.789], [-13.543, -0.869, 10.789], [-1.505, -0.869, 10.789], [-9.029, 1.738, 10.789], [-15.048, -5.213, 9.233], [-13.543, -2.607, 9.233], [-12.038, -0.0, 9.233], [-12.038, -5.213, 9.233], [-10.533, -2.607, 9.233], [-9.028, -0.0, 9.233], [-9.028, -5.213, 9.233], [-7.524, -2.607, 9.233], [-6.019, -0.0, 9.233], [-6.019, -5.213, 9.233], [-4.514, -2.607, 9.233], [-3.009, -0.0, 9.233], [-10.533, 2.606, 9.233], [-13.543, -6.082, 7.6], [-12.038, -3.475, 7.6], [-10.534, -0.869, 7.6], [-10.534, -6.082, 7.6], [-9.029, -3.475, 7.6], [-7.524, -0.869, 7.6], [-7.524, -6.082, 7.6], [-6.019, -3.475, 7.6], [-4.514, -0.869, 7.6], [-15.048, -3.475, 7.6], [-13.543, -0.869, 7.6], [-1.505, -0.869, 7.6], [-9.029, 1.737, 7.6], [-15.048, -5.213, 6.978], [-13.543, -2.606, 6.978], [-12.038, -0.0, 6.978], [-12.038, -5.213, 6.978], [-10.534, -2.606, 6.978], [-9.029, -0.0, 6.978], [-9.029, -5.213, 6.978], [-7.524, -2.606, 6.978], [-6.019, -0.0, 6.978], [-6.019, -5.213, 6.978], [-4.514, -2.606, 6.978], [-3.01, -0.0, 6.978], [0.0, -0.0, 6.978], [-13.543, -6.082, 5.5], [-12.038, -3.475, 5.5], [-10.534, -0.869, 5.5], [-10.534, -6.082, 5.5], [-9.029, -3.475, 5.5], [-7.524, -0.869, 5.5], [-7.524, -6.082, 5.5], [-6.019, -3.475, 5.5], [-4.514, -0.869, 5.5], [-15.048, -3.475, 5.5], [-13.543, -0.869, 5.5], [-1.505, -0.869, 5.5], [-9.029, 1.737, 5.5], [-5.439, -0.456, 19.926], [-9.107, -4.495, 19.913], [-10.824, 0.758, 20.44], [-14.379, -3.114, 19.855], [-4.677, -2.985, 19.919], [-8.142, -7.079, 19.743], [-10.196, -1.841, 19.831], [-13.798, -5.748, 19.922], [-2.751, -0.93, 19.672], [-6.437, -5.093, 19.979], [-8.226, -0.083, 19.872], [-11.871, -3.906, 19.9], [-7.331, -2.531, 20.19], [-11.042, -6.359, 20.279], [-12.683, -1.114, 20.252], [-16.294, -5.22, 20.316], [-8.502, -1.474, 22.481], [-12.258, -5.338, 22.544], [-3.259, -2.75, 22.522], [-6.99, -6.667, 22.554], [-7.728, -4.06, 22.506], [-3.974, -0.143, 22.528], [-13.036, -2.753, 22.458], [-9.197, 1.125, 22.649], [-5.862, -2.077, 22.538], [-9.599, -5.992, 22.507], [-11.126, -0.841, 22.669], [-14.866, -4.702, 22.542], [-10.377, -3.403, 22.444], [-6.602, 0.499, 22.44], [-5.116, -4.703, 22.503], [-1.373, -0.777, 22.606], [-6.273, -3.624, 24.993], [-10.035, -7.534, 24.993], [-11.54, -2.321, 24.993], [-15.302, -6.231, 24.993], [-7.025, -1.018, 24.993], [-10.787, -4.927, 24.993], [-12.292, 0.285, 24.993], [-16.054, -3.624, 24.993], [-8.906, -2.973, 24.993], [-12.668, -6.882, 24.993], [-14.173, -1.67, 24.993], [-17.935, -5.579, 24.993], [-4.392, -1.669, 24.993], [-8.154, -5.579, 24.993], [-9.659, -0.366, 24.993], [-13.421, -4.276, 24.993], [-5.52, -0.584, 27.308], [-9.282, -4.493, 27.308], [-10.787, 0.72, 27.308], [-14.549, -3.19, 27.308], [-4.768, -3.19, 27.308], [-8.53, -7.1, 27.308], [-10.035, -1.887, 27.308], [-13.797, -5.796, 27.308], [-2.887, -1.235, 27.308], [-6.649, -5.145, 27.308], [-8.154, 0.068, 27.308], [-11.916, -3.842, 27.308], [-7.401, -2.538, 27.308], [-11.163, -6.448, 27.308], [-12.668, -1.235, 27.308], [-16.43, -5.145, 27.308]]}, "notes_on_the_results": {"warnings": ["To fit the cell, the film's area is reduced by over 5%. The metal's surface energy is that strained film's. The comparison with measurements used unstrained ones, so it doesn't test this one.", "The work to part, the contact angle and any cap on the work of adhesion are the strained film's too. A thick film or a drop would shed the strain, and its values would need a less strained cell."]}, "run_times": ["search of a film's placings with PET-MAD (220 atoms): 206 s on 16 vCPUs (AMD EPYC).", "r²SCAN+rVV10 relaxation of a slab, 5 runs (64 to 220 atoms): 149 to 4,058 s each on 16 vCPUs (Intel Xeon).", "r²SCAN+rVV10 relaxation of a metal's crystal and slab, 2 runs (32 atoms): 96 to 271 s each on 16 vCPUs (AMD EPYC, Intel Xeon)."]}